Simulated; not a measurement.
{"formula": "RbAgPuCl5", "space_group": "C2/c", "property": "magnetic ground state among collinear orders", "method": {"name": "r²SCAN+U (U = 1 eV on Pu)", "program": "dft", "known_error": "Our tests don't give its error for the magnetic order of a compound of Np or Pu, and it can choose the wrong order, or give one to a crystal that really has none."}, "notes": ["The moments are spins alone, and a site's is that within a sphere whose radius is about 0.4 of its atom's shortest bond.", "The values with spin–orbit coupling rest on a further run, with no atom moved and the spins started along c. All the others leave it out. A small change in an actinide's spin doesn't show that the coupling matters little.", "The moments on plutonium are the spins alone, without the orbital moment, which opposes the spin and is usually as large or larger. The real moments on plutonium, and their order, may be quite different, or they may vanish. With five 5f electrons plutonium's real moment is about 1 μB at most, and with six it is zero, so a larger spin here doesn't mean a larger real moment.", "With spin–orbit coupling a gap in r²SCAN+U is usually too narrow, so it needn't be nearer the real one than the gap without."], "caution": "Some of these results are doubtful; see the notes after them.", "values": {"magnetic_order": "ferromagnetic", "kind_of_order_is_decided_in_this_method": false, "net_moment_μB_per_formula_unit": 5.0, "magnetisation_T": 0.22, "site_moments_μB": {"Pu": 4.72}, "with_spin_orbit": {"sizes_of_spin_moments_μB": {"Pu": 4.57}, "net_spin_moment_μB_per_formula_unit": 4.86}, "without_it_on_the_same_k_points": {"sizes_of_spin_moments_μB": {"Pu": 4.72}, "net_spin_moment_μB_per_formula_unit": 5.0}, "list_of_orders": [{"order": "spins opposed in none of the Pu–Pu pairs at 5.13 Å and all at 7.62 Å", "energy_meV_per_magnetic_atom": -0.1}, {"order": "spins opposed in none of the Pu–Pu pairs at 5.13 Å and half at 7.62 Å", "energy_meV_per_magnetic_atom": 0.0}, {"order": "parallel spins", "energy_meV_per_magnetic_atom": 0}, {"order": "spins opposed in half of the Pu–Pu pairs at 5.13 Å and none at 7.62 Å", "energy_meV_per_magnetic_atom": 1.1}, {"order": "spins opposed in all of the Pu–Pu pairs at 5.13 Å and all at 7.62 Å", "energy_meV_per_magnetic_atom": 2.3}]}, "structure": {"cell": {"a": 8.907, "b": 12.368, "c": 10.256, "beta": 111.14}, "sites": [["Rb", "4e", 0, 0.3499, 0.25], ["Ag", "4e", 0, 0.6862, 0.25], ["Pu", "4a", 0, 0, 0], ["Cl", "4e", 0, 0.0828, 0.25], ["Cl", "8f", 0.1132, 0.1999, 0.5973], ["Cl", "8f", 0.1899, 0.4387, 0.9447]], "relaxed_in": "r²SCAN+U (U = 1 eV on Pu)", "starting_structure": "a calculated one from the Alexandria database"}, "ground_state": {"method": "r²SCAN+U", "program": "dft", "energy_above_hull_meV_per_atom": 45}, "notes_on_the_results": {"notes": ["By their coarse meshes of k-points, the list's energies can be several meV off.", "The magnetic order is undecided, since the lowest states are too close to rank with confidence. One of them has opposed spins and no net moment, and the values are for another.", "This is the lowest state found from seven collinear starts. The list's distances and energies, per Pu, are from rougher runs with fewer k-points, on the structure relaxed from parallel spins. With the full k-points, and relaxed only where that promised a gain, the best other state lies within 0.1 meV per Pu of it. In the rougher runs, an opposed order at +2.3 meV per Pu has a gap in r²SCAN+U that is 0.07 eV wider than parallel spins'. The list leaves out further states, from +1.2 up.", "The electrons with a U may settle in several states, and this is the lowest that a search found in this cell."]}}